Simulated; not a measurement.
{"material": "amorphous SiO₂/largely crystalline HfO₂ with an oxide layer of 50% In and 50% La, at 10.9×10¹⁴ cations/cm²", "family": "thinner and thicker dipole layers between amorphous silica and largely crystalline hafnia", "design": {"dopant": "In", "codopant": "La", "share": 50, "cations": 12}, "added_cations_1e14_per_cm2": {"In": 5.44, "La": 5.44}, "method": "Learned potentials made this structure. NEP89 quenched the two films, and PET-MAD relaxed them, and then, with every mass set to 25 u, melted the middle of the stack at 5000 K, held it at 3200 K for 4.5 ps, cooled it to 1400 K in 9 ps and then to 100 K, and relaxed it. r²SCAN at 500 eV (PAW, Γ point, dipole correction) then relaxed it for up to 12 steps, towards 0.12 eV/Å. Atoms tagged 0 stayed where the potentials put them, and those tagged 2 moved as one body. The undoped stacks' and crystalline oxides' values were calculated beforehand in the DFT code, with the same PAW files. A threshold shift is the vacuum step of a blank, which is the same stack with a layer of HfO₂, less this stack's. The blank's layer has as many cations as this one. What HSE06 adds to the blank is taken from a blank with eight. No cell was tested for whether bonds still join the silica to the hafnia.", "check_against_measurements": "At this dose the method failed its check. With La, Al and Y, mean shifts from the blank were 0.37 V off, where predicting no shift gives 0.29, though the three came out in the measured order. From the stack with no layer, which wasn't the check's zero, they were 0.20 V off. The measured values were interpolated or scaled from other doses, and the other elements and quantities are unchecked at this one. No measured shift was compared for In. Measured with La alone, in other stacks: −55 mV for each 10¹⁴/cm² (Suarez-Segovia et al., IEEE Electron Device Letters), and −0.35 V from a cap of unknown dose (Sato et al., VLSI Symposium 2008).", "limits": "There is no silicon channel, gate metal or fixed charge, and the layer was put at the interface by hand. The potentials have no explicit long-range electrostatics. PET-MAD's energies favour large dipoles more than r²SCAN's do, so it probably exaggerates differences between layers. The slab's free faces can set its gap. The melt's height is fixed by an assumed volume for each oxide, which the added thickness mostly repeats.", "note": "This is one small glass. Its step scatters from glass to glass by 0.6 to 1.2 V, depending on the layer, so only the mean of many is a prediction. A state's shares are as the DFT code divides it among the atoms, and another division would give other shares.", "zero_of_the_shifts": "The blank only adds HfO₂ to HfO₂, which should shift nothing, yet its vacuum step lies 0.41 ± 0.05 V from that of the stack with no layer, for an unknown cause. So the zero of these shifts is unsure by about that much, and those from the blank were mostly more negative than the measured ones.", "threshold_shift_of_all_cells_V": {"mean": -0.712, "standard_error": 0.066, "cells": 126, "mean_from_the_stack_with_no_layer": -0.309}, "r2SCAN": {"vacuum_step_hafnia_less_silica_eV": 0.683, "slab_gap_eV": 2.363, "highest_filled_state_shares": {"O": 0.96, "Si": 0.0, "Hf": 0.04, "In": 0.0, "La": 0.0}, "lowest_empty_state_shares": {"O": 0.57, "Si": 0.03, "Hf": 0.04, "In": 0.32, "La": 0.04}, "threshold_shift_V": -2.091, "largest_force_left_eV_per_angstrom": 0.162, "dopants": {"In": {"effective_coordination_number": 4.76, "oxygen_bond_angstrom": 2.135, "share_of_its_oxygens_on_Si": 0.23, "share_of_its_oxygens_on_Hf": 0.64}, "La": {"effective_coordination_number": 5.01, "oxygen_bond_angstrom": 2.413, "share_of_its_oxygens_on_Si": 0.36, "share_of_its_oxygens_on_Hf": 0.61}}, "Si_O_Si_bridges": 43, "oxygens_on_one_Si": 10, "O_O_bonds": 0}, "structure_from_the_learned_potentials": {"cell_angstrom": [10.5, 10.5, 31.0], "elements": "O O Si O O O O O O O Si O O O Si Si O O Si Si O O Si Si O O Si O Si Si O Si Si Si Si Si O Si Si O Si O Si O O O O O Si O O O O O O Si O O O O O O O Si O O Si O O O O O Hf O O Hf O O O O O Hf Hf Hf O Hf O O O O Hf O O O Hf O O Hf Hf O O O O O O O Hf O O O Hf Hf Hf O O O O O O O O Hf O O O Hf Hf Hf O Hf O Hf O O Hf O O O O Hf Hf Hf O O O O O In La La O O O La In O La O O O O In O O La In O La O In In O O O", "tags": "010111010010110100001001011111000111000000000101000011110111110111111000211212212211112222212211112211211212211121122121221121121222211211221221111111111111111111111111111111", "positions_angstrom": [[8.918, 8.432, 8.596], [1.072, 9.736, 10.058], [9.775, 1.052, 7.362], [8.093, 10.121, 10.311], [9.334, 4.192, 11.627], [5.856, 0.501, 11.284], [4.837, 8.443, 8.194], [10.326, 5.78, 13.625], [6.283, 1.078, 8.81], [0.777, 1.049, 6.775], [6.28, 7.923, 12.292], [5.702, 6.305, 5.766], [3.061, 10.276, 19.538], [4.431, 6.561, 10.086], [7.134, 6.383, 6.638], [0.633, 0.125, 13.098], [3.78, 4.45, 5.511], [2.109, 9.531, 5.65], [1.842, 8.138, 6.491], [5.511, 2.351, 8.164], [7.111, 8.594, 13.519], [2.535, 3.349, 7.464], [4.111, 5.93, 6.161], [8.116, 3.732, 10.668], [6.579, 3.515, 7.941], [1.0, 9.047, 12.606], [0.669, 0.83, 10.091], [5.393, 3.893, 13.7], [0.878, 8.436, 11.035], [8.466, 8.558, 10.153], [4.159, 5.885, 7.785], [8.142, 3.76, 7.663], [2.794, 3.078, 9.034], [3.101, 0.103, 15.05], [3.021, 5.851, 10.609], [9.343, 4.566, 13.208], [8.94, 2.442, 7.063], [2.239, 0.499, 6.348], [9.228, 8.556, 7.005], [8.087, 7.658, 6.236], [5.133, 6.892, 8.628], [8.111, 5.044, 6.638], [3.501, 2.99, 6.2], [4.367, 2.756, 9.233], [4.866, 2.257, 6.69], [0.423, 1.038, 11.732], [2.849, 6.98, 5.842], [6.76, 4.412, 11.315], [3.508, 9.333, 8.523], [3.264, 0.193, 7.629], [6.653, 6.576, 8.18], [2.259, 8.384, 8.06], [7.205, 7.797, 10.904], [1.902, 7.16, 10.848], [3.232, 5.207, 12.064], [4.44, 10.211, 11.431], [0.204, 7.961, 6.548], [2.495, 4.557, 9.734], [7.835, 2.143, 10.712], [5.795, 6.418, 12.765], [4.89, 8.747, 12.056], [9.813, 0.061, 14.051], [8.663, 4.085, 9.174], [7.029, 0.83, 10.25], [3.72, 9.811, 10.027], [7.808, 5.006, 13.648], [6.379, 4.89, 12.85], [1.818, 1.941, 9.703], [4.07, 1.407, 14.948], [9.102, 10.183, 6.753], [2.8, 1.732, 5.417], [9.939, 0.973, 8.982], [10.337, 8.089, 25.156], [6.662, 7.582, 20.84], [6.959, 2.57, 19.699], [6.837, 2.842, 25.158], [1.806, 5.192, 21.864], [1.59, 4.135, 25.53], [3.337, 1.366, 23.769], [10.159, 10.134, 19.462], [10.335, 9.341, 23.572], [3.337, 2.84, 25.156], [1.422, 10.179, 18.297], [0.498, 7.048, 17.49], [5.14, 2.787, 21.464], [10.324, 9.714, 21.455], [8.587, 1.696, 25.583], [3.337, 6.617, 23.771], [6.838, 6.616, 23.77], [8.585, 9.385, 25.53], [8.587, 5.504, 24.058], [8.558, 0.184, 21.954], [10.338, 6.619, 23.767], [1.586, 1.694, 25.581], [3.136, 9.543, 21.42], [6.859, 5.288, 19.653], [3.429, 5.194, 19.661], [8.623, 6.505, 20.316], [3.337, 8.091, 25.158], [5.087, 1.694, 25.582], [1.56, 0.263, 21.968], [2.267, 7.933, 18.175], [10.336, 1.368, 23.77], [1.37, 8.427, 21.208], [4.971, 6.828, 18.088], [5.088, 6.944, 25.582], [5.183, 6.532, 20.093], [6.836, 9.34, 23.574], [10.336, 4.091, 23.576], [5.107, 10.324, 21.696], [7.018, 9.467, 21.366], [8.173, 2.953, 18.121], [6.838, 8.089, 25.157], [8.988, 8.194, 21.288], [9.309, 3.934, 19.342], [5.083, 4.135, 25.531], [8.584, 4.136, 25.532], [8.401, 1.01, 17.363], [6.837, 1.367, 23.771], [5.169, 5.278, 21.792], [8.589, 6.944, 25.583], [5.087, 0.254, 24.057], [1.315, 7.426, 15.522], [2.788, 2.594, 20.298], [3.337, 4.09, 23.572], [3.448, 3.984, 21.487], [6.813, 3.952, 21.268], [1.586, 0.255, 24.055], [4.082, 6.504, 15.776], [5.087, 5.505, 24.058], [5.086, 9.384, 25.531], [8.586, 0.256, 24.057], [6.837, 4.089, 23.574], [3.81, 7.726, 20.868], [3.771, 8.278, 16.765], [1.585, 9.385, 25.528], [9.846, 3.094, 16.712], [8.367, 5.233, 21.859], [3.337, 9.339, 23.573], [10.337, 2.84, 25.158], [8.535, 9.602, 18.109], [1.586, 5.505, 24.058], [1.586, 6.944, 25.583], [4.427, 3.192, 17.343], [7.117, 10.057, 19.476], [9.793, 8.05, 10.978], [7.077, 3.969, 16.765], [9.056, 1.665, 15.332], [4.798, 1.506, 19.529], [9.673, 8.049, 14.652], [0.074, 6.424, 19.435], [8.284, 7.523, 18.51], [2.599, 10.138, 16.547], [3.173, 2.871, 13.077], [6.389, 9.806, 15.145], [7.982, 8.799, 16.164], [1.002, 3.456, 19.007], [2.23, 4.31, 14.566], [5.391, 9.351, 16.895], [1.242, 1.528, 18.001], [6.989, 1.313, 14.953], [5.622, 2.783, 15.661], [9.805, 3.251, 14.05], [9.524, 6.197, 16.304], [7.145, 6.402, 16.941], [0.4, 4.513, 15.575], [1.562, 5.17, 17.334], [2.736, 6.613, 13.912], [1.788, 0.631, 14.139], [1.935, 6.666, 20.42], [3.687, 5.101, 17.418], [3.479, 0.689, 12.209], [10.418, 9.006, 17.219], [3.811, 9.164, 14.677]]}, "structure_after_r2SCAN": {"cell_angstrom": [10.5, 10.5, 31.0], "elements": "O O Si O O O O O O O Si O O O Si Si O O Si Si O O Si Si O O Si O Si Si O Si Si Si Si Si O Si Si O Si O Si O O O O O Si O O O O O O Si O O O O O O O Si O O Si O O O O O Hf O O Hf O O O O O Hf Hf Hf O Hf O O O O Hf O O O Hf O O Hf Hf O O O O O O O Hf O O O Hf Hf Hf O O O O O O O O Hf O O O Hf Hf Hf O Hf O Hf O O Hf O O O O Hf Hf Hf O O O O O In La La O O O La In O La O O O O In O O La In O La O In In O O O", "tags": "010111010010110100001001011111000111000000000101000011110111110111111000211212212211112222212211112211211212211121122121221121121222211211221221111111111111111111111111111111", "positions_angstrom": [[8.918, 8.432, 8.596], [1.086, 9.734, 9.975], [9.775, 1.052, 7.362], [8.091, 10.141, 10.302], [9.431, 4.144, 11.55], [5.846, 0.535, 11.283], [4.837, 8.443, 8.194], [10.504, 5.911, 13.315], [6.283, 1.078, 8.81], [0.777, 1.049, 6.775], [6.356, 7.983, 12.227], [5.702, 6.305, 5.766], [3.689, 10.409, 19.214], [4.445, 6.562, 10.072], [7.134, 6.383, 6.638], [0.826, 0.153, 13.041], [3.78, 4.45, 5.511], [2.109, 9.531, 5.65], [1.842, 8.138, 6.491], [5.511, 2.351, 8.164], [7.275, 8.701, 13.338], [2.535, 3.349, 7.464], [4.111, 5.93, 6.161], [8.159, 3.734, 10.665], [6.579, 3.515, 7.941], [1.174, 9.078, 12.518], [0.695, 0.827, 10.06], [5.578, 3.983, 13.648], [0.93, 8.453, 10.983], [8.494, 8.589, 10.151], [4.159, 5.885, 7.785], [8.142, 3.76, 7.663], [2.794, 3.078, 9.034], [3.298, 0.167, 14.978], [3.028, 5.858, 10.583], [9.525, 4.672, 13.079], [8.94, 2.442, 7.063], [2.239, 0.499, 6.348], [9.228, 8.556, 7.005], [8.087, 7.658, 6.236], [5.133, 6.892, 8.628], [8.111, 5.044, 6.638], [3.501, 2.99, 6.2], [4.367, 2.756, 9.233], [4.866, 2.257, 6.69], [0.511, 1.045, 11.684], [2.849, 6.98, 5.842], [6.843, 4.491, 11.272], [3.508, 9.333, 8.523], [3.264, 0.193, 7.629], [6.653, 6.576, 8.18], [2.259, 8.384, 8.06], [7.225, 7.792, 10.816], [1.914, 7.163, 10.748], [3.296, 5.258, 12.029], [4.44, 10.226, 11.42], [0.204, 7.961, 6.548], [2.495, 4.552, 9.727], [7.827, 2.159, 10.712], [5.898, 6.492, 12.747], [4.934, 8.758, 12.008], [9.976, 0.071, 13.935], [8.663, 4.085, 9.174], [7.026, 0.847, 10.26], [3.725, 9.8, 10.018], [7.995, 5.139, 13.543], [6.536, 4.987, 12.809], [1.828, 1.926, 9.635], [4.274, 1.468, 14.806], [9.102, 10.183, 6.753], [2.8, 1.732, 5.417], [9.939, 0.973, 8.982], [10.745, 8.282, 24.881], [7.099, 7.78, 20.653], [7.379, 2.709, 19.495], [7.245, 3.034, 24.884], [2.226, 5.48, 21.575], [1.998, 4.327, 25.256], [3.745, 1.559, 23.494], [10.332, 10.45, 19.242], [10.743, 9.533, 23.298], [3.745, 3.033, 24.882], [1.773, 10.2, 18.291], [0.723, 7.162, 17.315], [5.512, 3.015, 21.18], [10.677, 9.911, 21.18], [8.995, 1.888, 25.308], [3.745, 6.81, 23.496], [7.246, 6.809, 23.496], [8.994, 9.577, 25.256], [8.995, 5.697, 23.783], [8.941, 0.391, 21.668], [10.746, 6.811, 23.492], [1.994, 1.886, 25.306], [3.593, 9.785, 21.124], [7.182, 5.499, 19.39], [3.897, 5.429, 19.389], [9.041, 6.654, 20.098], [3.745, 8.283, 24.883], [5.495, 1.887, 25.307], [1.968, 0.387, 21.702], [2.625, 7.91, 17.912], [10.744, 1.56, 23.495], [1.761, 8.92, 20.266], [5.444, 7.25, 17.938], [5.496, 7.137, 25.308], [5.589, 6.787, 19.91], [7.244, 9.532, 23.299], [10.744, 4.284, 23.301], [5.514, 10.549, 21.453], [7.391, 9.685, 21.129], [8.535, 3.046, 17.891], [7.246, 8.282, 24.883], [9.472, 8.33, 21.067], [9.573, 4.253, 18.997], [5.491, 4.328, 25.256], [8.992, 4.329, 25.258], [8.621, 1.084, 17.069], [7.245, 1.56, 23.496], [5.575, 5.494, 21.556], [8.997, 7.136, 25.308], [5.495, 0.446, 23.783], [1.427, 7.446, 15.28], [3.152, 2.823, 20.092], [3.745, 4.283, 23.298], [3.848, 4.228, 21.231], [7.195, 4.129, 21.019], [1.994, 0.447, 23.78], [4.412, 6.667, 15.699], [5.495, 5.697, 23.783], [5.494, 9.577, 25.256], [8.994, 0.448, 23.783], [7.245, 4.282, 23.3], [4.148, 7.902, 20.759], [4.209, 8.493, 16.691], [1.993, 9.577, 25.254], [10.249, 3.075, 16.582], [8.774, 5.369, 21.598], [3.745, 9.531, 23.298], [10.745, 3.033, 24.884], [8.88, 9.747, 17.914], [1.994, 5.697, 23.783], [1.994, 7.137, 25.308], [4.762, 3.371, 17.154], [7.429, 10.171, 19.22], [9.826, 8.115, 10.991], [7.429, 4.002, 16.54], [9.355, 1.759, 15.152], [5.144, 1.759, 19.2], [9.847, 8.017, 14.393], [0.466, 6.539, 19.275], [8.785, 7.634, 18.275], [2.888, 10.244, 16.498], [3.345, 2.968, 13.082], [6.84, 9.992, 14.981], [8.279, 8.827, 15.977], [1.282, 3.55, 18.879], [2.487, 4.425, 14.515], [5.662, 9.805, 16.619], [1.629, 1.578, 18.046], [7.293, 1.491, 14.637], [5.91, 2.828, 15.5], [10.043, 3.41, 13.958], [9.786, 6.196, 16.129], [7.483, 6.411, 16.874], [0.669, 4.604, 15.482], [1.834, 5.268, 17.202], [3.04, 6.816, 13.841], [1.923, 0.679, 14.131], [2.34, 6.929, 20.097], [3.941, 5.269, 17.231], [3.439, 0.694, 12.145], [10.798, 9.13, 17.133], [3.906, 9.199, 14.566]]}, "run_times": ["melt and quench of 2 cells with the learned potential PET-MAD, 64 runs (174 atoms): 2,218 to 4,965 s each on 4 vCPUs (AMD EPYC, Intel Xeon).", "r²SCAN relaxation, 128 runs (174 atoms): 149 to 1,180 s each on 16 vCPUs (AMD EPYC, Intel Xeon).", "HSE06 single point, 4 runs (174 atoms): 470 to 795 s each on 16 vCPUs (AMD EPYC, Intel Xeon)."]}